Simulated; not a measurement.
{"formula": "Cs3Cu2CdCl9", "space_group": "C2/m", "property": "Bader charges", "method": {"name": "r²SCAN+U+rVV10 (U = 3 eV on Cu), with Bader's analysis of the density", "program": "our DFT code", "known_error": "In our tests on over 100 crystals, our DFT code's and VASP's mean charges of an element differed by 0.01 e in the median, and by about 0.3 e at most, in perchlorates, where our DFT code's match a calculation with all the electrons."}, "notes": ["Sites are numbered by element in the order of the structure's list, and are given only where an element's atoms differ by 0.05 e or more.", "A Bader charge is not an oxidation state: in a salt it's usually smaller, and in an alloy it also counts how the atoms share the space.", "Our own script averages the atoms' charges, and gives any maximum of the density on a bond between two like atoms of a non-metal or metalloid to those atoms.", "The remaining notes are on the crystal's structure and ground state.", "In our tests on five chlorides and bromides, the gap in r²SCAN with a U was up to 1.5 eV too narrow.", "r²SCAN+U+rVV10 can choose the wrong magnetic order, or give one to a crystal that really has none.", "With a U, an order of the d orbitals can distort a crystal far more than it really does."], "values": {"mean_charges_e": {"Cs": 0.87, "Cu": 1.02, "Cd": 1.21, "Cl": -0.65}, "charges_of_unlike_sites_e": {"Cl1": -0.73, "Cl2": -0.62, "Cl3": -0.67, "Cl4": -0.64}, "mean_basin_volumes_Å3": {"Cs": 34.2, "Cu": 11.2, "Cd": 15.7, "Cl": 27.8}}, "structure": {"cell": {"a": 12.785, "b": 6.939, "c": 8.839, "beta": 94.63}, "sites": [["Cs", "2a", 0, 0, 0], ["Cs", "4i", 0.3377, 0, 0.6658], ["Cu", "4i", 0.3399, 0, 0.1473], ["Cd", "2c", 0, 0, 0.5], ["Cl", "2b", 0, 0.5, 0], ["Cl", "4e", 0.25, 0.25, 0], ["Cl", "4i", 0.1511, 0, 0.3444], ["Cl", "8j", 0.099, 0.2669, 0.6831]], "relaxed_in": "r²SCAN+U+rVV10 (U = 3 eV on Cu)", "starting_structure": "a calculated one from the Alexandria database"}, "ground_state": {"method": "r²SCAN+U+rVV10", "program": "our DFT code", "energy_above_hull_meV_per_atom": 41, "magnetic_order": "antiferromagnetic"}, "notes_on_the_results": {"notes": ["The remaining notes are on the crystal's structure and ground state.", "The crystal's relaxation began in space group P-3m1 with 15 atoms in the primitive cell, and didn't keep that symmetry."]}, "run_times": {"this_property": ["Our DFT code, r²SCAN+U+rVV10 single point with Bader charges (15 atoms, 120 k-points, spin-polarised): 2.7 min on 16 vCPUs (Intel Xeon)."]}}